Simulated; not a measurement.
{"formula": "TlAsSe2", "space_group": "P2_1/c", "property": "relaxed structure and ground state", "method": {"name": "optB88-vdW", "program": "VASP 6.6.1", "in_general": "The crystal is relaxed with density functional theory in VASP, a plane-wave PAW code, using optB88-vdW, a nonlocal van der Waals functional, with spin. DFT starts from a learned potential's guess (PET-MAD or PET-OMat) where that lies near the starting structure, and from the starting structure too where the guess goes far. A few collinear magnetic orders are tried wherever a moment survives, and the relaxation keeps the starting symmetry unless such an order lowers it. All this is at 0 K, for perfectly ordered crystals, without zero-point energy, spin–orbit coupling or a Hubbard U. VASP gives the energies, forces and stresses, and our own optimiser moves the atoms and the cell, with the stress corrected for the finite cutoff.", "caveats": ["Spin–orbit coupling, which is left out, may narrow or close this gap. In our tests on 202 insulators with thallium, pooled over methods from PBE and r²SCAN to hybrids and G₀W₀, it took 0.15 eV off the gap in the median, and up to 1.0."]}, "structure": {"cell": {"a": 6.326, "b": 24.059, "c": 12.662, "beta": 108.97}, "sites": [["Tl", "4e", 0.0479, 0.1775, 0.2698], ["Tl", "4e", 0.1293, 0.5669, 0.611], ["Tl", "4e", 0.1482, 0.0774, 0.6179], ["Tl", "4e", 0.3177, 0.1744, 0.9959], ["As", "4e", 0.2273, 0.7066, 0.0066], ["As", "4e", 0.379, 0.6901, 0.7498], ["As", "4e", 0.4122, 0.5516, 0.3608], ["As", "4e", 0.4203, 0.0546, 0.3913], ["Se", "4e", 0.0054, 0.689, 0.7657], ["Se", "4e", 0.1668, 0.6952, 0.4896], ["Se", "4e", 0.21, 0.0616, 0.1579], ["Se", "4e", 0.2236, 0.5622, 0.1493], ["Se", "4e", 0.3568, 0.0467, 0.8737], ["Se", "4e", 0.3513, 0.5449, 0.8877], ["Se", "4e", 0.4191, 0.1921, 0.5388], ["Se", "4e", 0.4468, 0.7113, 0.2246]], "relaxed_in": "optB88-vdW", "starting_structure": "a measured one from the Crystallography Open Database", "before_relaxation": {"space_group": "P2_1/c", "cell": {"a": 6.243, "b": 23.633, "c": 12.356, "beta": 106.66}, "sites": [["Tl", "4e", 0.0498, 0.1782, 0.2779], ["Tl", "4e", 0.1452, 0.5642, 0.6038], ["Tl", "4e", 0.152, 0.0743, 0.6166], ["Tl", "4e", 0.3366, 0.1716, 0.9951], ["As", "4e", 0.2152, 0.7027, 0.0051], ["As", "4e", 0.3765, 0.6894, 0.7474], ["As", "4e", 0.4101, 0.554, 0.3598], ["As", "4e", 0.4202, 0.0562, 0.3914], ["Se", "4e", 0.0105, 0.6903, 0.7627], ["Se", "4e", 0.1473, 0.6957, 0.4812], ["Se", "4e", 0.2256, 0.065, 0.1639], ["Se", "4e", 0.2292, 0.5674, 0.1479], ["Se", "4e", 0.3398, 0.0442, 0.8714], ["Se", "4e", 0.345, 0.5416, 0.885], ["Se", "4e", 0.4364, 0.1938, 0.5487], ["Se", "4e", 0.4432, 0.7148, 0.2196]]}}, "values": {"volume_Å3_per_atom": 28.47, "density_g_per_cm3": 6.37, "formation_energy_eV_per_atom": -0.247, "band_gap_eV": 0.95, "least_direct_gap_eV": 0.98, "magnetic_order": "none"}, "measured": ["Measured at an unlisted temperature: a = 6.243 Å, b = 23.633 Å, c = 12.356 Å and β = 106.66° (Wacker and Kutoglu, Zeitschrift für Kristallographie - New Crystal Structures, 2003; COD 8100311). The relaxed volume is 4.3% larger. In the measured cell, the relaxed fractional coordinates put every atom within 0.17 Å of its measured place."], "notes_on_the_results": {"notes": ["Relaxed TlAsSe₂: space group P2_1/c, 64 atoms in the primitive cell, 28.47 Å³ per atom, 6.37 g/cm³", "Neighbours: Tl1 and Tl3 have 7 Se at 3.15 to 3.58 Å. Tl2 and Tl4 have 7 Se at 3.16 to 3.75 Å and 1 Tl at 3.74 Å. As1 has 3 Se (1 at 2.39, 1 at 2.51 and 1 at 2.66 Å) [AsSe₃ trigonal pyramid]. As2 and As3 have 3 Se at 2.40 to 2.57 Å [AsSe₃ trigonal pyramid]. As4 has 4 Se at 2.43 to 2.82 Å. Se1, Se2 and Se5 have 1 As at 2.39 to 2.44 Å and 4 Tl at 3.15 to 3.75 Å. Se3 has 2 As at 2.49 and 2.82 Å (87° apart) and 4 Tl at 3.16 to 3.60 Å. Se4, Se6, Se7 and Se8 have 2 As at 2.43 to 2.71 Å (92 to 97° apart) and 3 Tl at 3.23 to 3.58 Å. The shortest Tl–As distance is 3.54 Å.", "DFT ends in this structure both from the starting structure and from a learned potential's guess.", "Formation energy: −0.247 eV per atom, from hcp Tl (space group P6_3/mmc), grey As (space group R-3m) and trigonal Se (space group P3_121).", "Magnetism: no moments survive from a start with parallel spins.", "Band gap (optB88-vdW): 0.95 eV, indirect, from a point near k = (0.44, 0.17, −0.33) to the zone-boundary point k = (0.5, 0, 0). At their nearest, the two edges' k-points lie 0.21 Å⁻¹ apart. The least direct gap is 0.98 eV, at the zone-boundary point k = (0.5, 0, 0). Spin–orbit coupling, which is left out, may narrow or close this gap. In our tests on 202 insulators with thallium, pooled over methods from PBE and r²SCAN to hybrids and G₀W₀, it took 0.15 eV off the gap in the median, and up to 1.0. Here k is in the reciprocal axes of the conventional cell."]}, "run_times": {"this_calculation": ["The learned potential PET-MAD, first guess at the structure, which DFT may not use (64 atoms): 17 s on 4 vCPUs (Intel Xeon).", "VASP, optB88-vdW single point, 2 runs (64 atoms, 6 k-points, spin-polarised, light settings): 16 to 17 min each on 32 vCPUs (AMD EPYC).", "The learned potential PET-OMat, finite-difference Hessian to precondition DFT's relaxation, 4 runs (64 atoms): 20 to 25 s each on 4 vCPUs (AMD EPYC), summing to 89 s.", "VASP, optB88-vdW relaxation, 4 runs (64 atoms): from 68 min (12 k-points, 5 steps) to 4.2 h (6 k-points, 6 steps) on 32 vCPUs, summing to 8.5 h.", "VASP, optB88-vdW single point with band energies (64 atoms, 8 k-points, bands at 106 k-points): 3.4 h on 32 vCPUs (AMD EPYC).", "Together these used 398 vCPU-hours."]}}